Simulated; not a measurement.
{"formula": "Cs2RbWF6", "space_group": "Fm-3m", "property": "refractive index and optical absorption", "method": {"name": "r²SCAN+U by independent particles, moved to HSE06's gap, without excitons, local fields, phonons or spin–orbit coupling", "program": "dft", "known_error": "We have no test on magnets, and in our tests on 54 other crystals with direct gaps over 1.2 eV, it missed the refractive index measured below the gap by 3% on average."}, "notes": ["In a magnet one shift for all transitions is crude, and those within an ion's own shell, which colour many such crystals, are missing. If p, d or f levels of W form a band edge, spin–orbit coupling mixes them, which can brighten a weak or forbidden transition, though not one that parity forbids.", "Spin–orbit coupling, which is left out, may change the gap and this spectrum.", "The onsets share the error of HSE06's gap. In our one test on a magnet of a 4d or 5d metal HSE06's gap was about 2 eV wider than the measured one, and in 44 magnetic insulators of 3d metals it missed by 0.7 eV on average.", "The remaining notes are on the crystal's structure and ground state.", "The gap in r²SCAN+U may be too narrow, but a U on Mo or W can also open a gap in a crystal that is really a metal.", "The magnetic orders were compared without spin–orbit coupling, which is strong on W, and can change which is lowest.", "r²SCAN+U can choose the wrong magnetic order, or give one to a crystal that really has none."], "caution": "The crystal's structure or ground state is in some doubt; see the notes after the results.", "values": {"refractive_index_at_long_wavelengths": 1.56, "electronic_permittivity": 2.42, "refractive_index_at_589_nm": 1.57, "abbe_number": 60, "onset_of_direct_absorption_at_1_per_μm_eV": 5.42, "onset_above_band_gap_eV": 2.66, "onset_of_direct_absorption_at_10_per_μm_eV": 8.2, "direct_absorption_at_589_nm_per_μm": 0, "efficiency_of_an_ideal_solar_cell_0.5_μm_thick_by_direct_absorption_percent": 0.0}, "structure": {"cell": {"a": 9.437}, "sites": [["Cs", "8c", 0.25, 0.25, 0.25], ["Rb", "4a", 0, 0, 0], ["W", "4b", 0.5, 0.5, 0.5], ["F", "24e", 0.2801, 0, 0]], "relaxed_in": "r²SCAN+U (U = 3 eV on W)", "starting_structure": "a calculated one from the Alexandria database"}, "ground_state": {"method": "r²SCAN+U", "program": "dft", "energy_above_hull_meV_per_atom": 0, "magnetic_order": "ferromagnetic", "kind_of_order_is_decided_in_this_method": false}, "notes_on_the_results": {"notes": ["Every transition is moved down by 0.36 eV, which makes the least direct gap 2.88 eV, as in HSE06. The band gap in HSE06 is 2.76 eV, and without phonons nothing is absorbed between the two.", "The transition across r²SCAN+U's least direct gap, at Γ, is forbidden or nearly so: its Kane energy 2|p|²/m is under 0.01 eV. No transition at that point up to 3.0 eV higher has a mean Kane energy of 1 eV.", "Direct absorption that is under 1 per μm, but can still matter in a thick piece, begins at the least direct gap of 2.88 eV.", "Up to 10 eV, the mean ε₂, smoothed by 0.1 eV, has a peak of 3.5 at 9.1 eV.", "Sunlight (AM1.5G) offers 3.4 mA/cm² above the band gap of 2.76 eV, of which a film 500 nm thick on a mirror, with no reflection at its front, absorbs 0.0 by direct transitions. With only the radiative loss of a perfect absorber with that gap, a film's efficiency would be 0.0%.", "The remaining notes are on the crystal's structure and ground state.", "The lowest calculated mixture of competing phases rests on the fitted energy of W, with which that metal's compounds are usually off by 0.1 eV for each of its atoms, and seldom by over 0.3. Alloys and other metal-rich compounds of W are left out in r²SCAN+U, and one of them might lower the mixture.", "The magnetic order is undecided, since the lowest states are too close to rank with confidence.", "The gap depends on the order: in r²SCAN+U and on the same k-points, another state, with opposed spins and no net moment, has a gap that is 0.12 eV wider."]}, "run_times": {"this_property": ["HSE06 single point with band energies (10 atoms, 3×3×3 k-mesh, bands at 3 k-points, spin-polarised): 13 s on 16 vCPUs (AMD EPYC).", "PBEsol+U single point (10 atoms, 16 k-points, spin-polarised): 6 s on 4 vCPUs (AMD EPYC).", "HSE06 single point (10 atoms, 3×3×3 k-mesh, spin-polarised): 10 s on 16 vCPUs (AMD EPYC).", "r²SCAN+U single point with independent-particle optics (10 atoms, 6×6×6 k-mesh, 89 bands, k·p interpolation between the k-points, spin-polarised): 32 s on 4 vCPUs (AMD EPYC).", "r²SCAN+U single point with independent-particle optics (10 atoms, 6×6×6 k-mesh, 1 k-point for the optics, 24 empty bands, spin-polarised): 20 s on 4 vCPUs (AMD EPYC).", "Together these used 10 vCPU-minutes."]}}